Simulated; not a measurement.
{"formula": "Al4SbAs3", "space_group": "P-43m", "property": "point defect", "of": {"defect": "Sb on Al's site"}, "method": {"name": "DD-RSH-CAM supercell at one k-point, with the atoms held where r²SCAN+rVV10 left them after a search in PBEsol, and corrected for its size", "program": "Our DFT code for the hybrid's energies, with VASP 6.6.1 for the search and the defect's orbitals, our DFT code for the band gap and the permittivities, and pydefect 0.10.1 for the correction", "known_error": "This sort of defect wasn't checked systematically, but donors' levels deeper than 0.1 eV were 0.4 eV from measured ones on average, and anion vacancies' 0.2 eV. Those checks against measurement, and any on this hybrid's levels in the notes, took its energies from VASP, and weren't repeated with our DFT code's, which are used here."}, "notes": ["Charges from +2 to −2 were calculated, in a supercell of 48 atoms whose images lie 10.0 Å apart. There, at one mean-value k-point, away from Γ, VASP relaxed 18 defect structures with PBEsol, and then, with r²SCAN+rVV10, the best at each charge that the defect held. A relaxation stops, often at its first step in the second functional, once it is predicted to gain under 4 meV more in the first or 8 meV in the second, and that gain is counted. One that runs out of steps may have up to 50 meV left. The size correction (after Kumagai and Oba) uses a static permittivity of 10.7.", "Only the nearest neighbours are listed, so longer bonds may be left out.", "The remaining notes are on the crystal's structure and ground state.", "Without spin–orbit coupling, a narrow gap in r²SCAN+rVV10 of a compound of Sb, Te, Hg or Tl can be too wide as well as too narrow.", "With spin–orbit coupling a gap in r²SCAN+rVV10 is usually too narrow, so it needn't be nearer the real one than the gap without."], "values": {"host_band_gap_eV": 1.48, "stable_charges": [2, 1, 0], "transition_levels": [{"charges": "+2/+1", "above_valence_band_eV": 0.82, "below_conduction_band_eV": 0.66}, {"charges": "+1/0", "above_valence_band_eV": 1.13, "below_conduction_band_eV": 0.35}]}, "structure": {"cell": {"a": 5.79}, "sites": [["Al", "4e", 0.2591, 0.2591, 0.2591], ["Sb", "1a", 0, 0, 0], ["As", "3c", 0, 0.5, 0.5]], "relaxed_in": "r²SCAN+rVV10", "starting_structure": "an ordered model of a disordered alloy, made by putting other elements into a structure from the Materials Project or the Crystallography Open Database and relaxing it with the learned potential PET-OMat"}, "ground_state": {"method": "r²SCAN+rVV10", "program": "our DFT code", "energy_above_hull_meV_per_atom": 30, "magnetic_order": "none"}, "notes_on_the_results": {"notes": ["VASP then ran DD-RSH-CAM on four of the defect's structures and on the perfect cell, with the atoms held. Those are the states that were stable in r²SCAN or might become so, and the hybrid hasn't tested any other charge. The valence-band top is the perfect cell's highest level, moved by r²SCAN's step from its k-point to the true top, and the gap of 1.5 eV is DD-RSH-CAM's by our DFT code. These values leave out spin–orbit coupling, which narrows the ground state's gap by 0.14 eV. DD-RSH-CAM's share of exact exchange falls from 100% at short range to 11% at long range, which is the inverse of the crystal's electronic permittivity, and is half way between at 0.4 Å. Our DFT code then ran each of VASP's DD-RSH-CAM supercells again, with its own PAW files, starting from VASP's spins, and sought no other spin. The hybrid's energies and forces, the potentials for its size corrections and the perfect cell's levels are all our DFT code's. VASP's runs give only the shapes and heights of the defect's orbitals, which decide whether a state counts, and the atoms' shares of the spin.", "As the Fermi level rises through the gap, the defect's charge goes from +2 to +1, then 0. (+2/+1) lies 0.82 eV above the valence-band top and 0.66 eV below the conduction-band bottom. (+1/0) lies 1.13 eV above the valence-band top and 0.35 eV below the conduction-band bottom. No negative state was found to be stable in the gap (though the crossing (0/−1) lies only 0.42 eV inside the conduction band).", "Counting from the valence-band top, the study from r²SCAN+rVV10's energies, in HSE06's gap of 1.4 eV, has (+2/+1) at 0.62 eV; (+1/0) at 1.01 eV. That puts (+2/+1) 0.74 eV and (+1/0) 0.35 eV below HSE06's conduction-band bottom.", "At a charge of +2, it has 3 As at 2.64 Å and 1 Sb at 2.77 Å, where Al had 3 As at 2.48 Å and 1 Sb at 2.60 Å. At a charge of +1, with one unpaired electron and 80% of the atoms' spin on three As and one Sb, it has 3 As at 2.71 Å and 1 Sb at 2.80 Å, where Al had 3 As at 2.48 Å and 1 Sb at 2.60 Å. At a charge of 0, it has 3 As at 2.74 to 2.78 Å and 1 Sb at 2.84 Å, where Al had 3 As at 2.48 Å and 1 Sb at 2.60 Å, and lies 0.4 Å off the site."]}, "run_times": {"this_property": ["Our DFT code, r²SCAN DFPT permittivity and Born charges with their ground state (8 atoms, 108 k-points, 500-point k-mesh for the density and further k-points of its own for the field's response): 38 s on 4 vCPUs (AMD EPYC).", "Our DFT code, RPA@r²SCAN dielectric matrix at one q-point with its ground state (8 atoms, 4 k-points, 810 empty bands, 150 eV screening cutoff): 8 s on 16 vCPUs (AMD EPYC).", "Our DFT code, DD-RSH-CAM single point (8 atoms, 5×5×5 k-mesh): 26 s on 16 vCPUs (AMD EPYC).", "Our DFT code, DD-RSH-CAM's screened stand-in single point with band energies (8 atoms, 5×5×5 k-mesh, bands at 1 k-point): 26 s on 16 vCPUs (AMD EPYC).", "Our DFT code, r²SCAN single point, 2 runs (8 atoms): 7 s (54 k-points) and 8 s (256 k-points) on 4 vCPUs (AMD EPYC).", "Our DFT code, r²SCAN single point with band energies, 3 runs (8 atoms): from 5 s (54 k-points, bands at 2 k-points) to 8 s (54 k-points, bands at 19 k-points) on 4 vCPUs (AMD EPYC), summing to 19 s.", "Our DFT code, HSE06 single point with band energies (8 atoms, 5×5×5 k-mesh, bands at 1 k-point): 29 s on 16 vCPUs (AMD EPYC).", "Our DFT code, r²SCAN DFPT Γ-point phonons, permittivity and Born charges with their ground state (8 atoms, 108 k-points, 500-point k-mesh for the density and further k-points of its own for the field's response): 20 s on 16 vCPUs (AMD EPYC).", "pydefect, finite-size charge corrections, 28 runs: 2 to 6 s each on 4 vCPUs, summing to 62 s.", "Our DFT code, DD-RSH-CAM single point of a supercell, 5 runs (48 atoms, 1 k-point): from 35 s to 5.6 min (spin-polarised) on 4 vCPUs (Intel Xeon), summing to 16 min.", "Its runs, timed or not, include those on the perfect crystal, and the semilocal search for the defect's structures."]}}